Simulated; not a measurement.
{"material": "amorphous SiO₂/largely crystalline HfO₂ with an oxide layer of Sr, at 10.9×10¹⁴ cations/cm²", "family": "thinner and thicker dipole layers between amorphous silica and largely crystalline hafnia", "design": {"dopant": "Sr", "codopant": null, "share": 50, "cations": 12}, "added_cations_1e14_per_cm2": {"Sr": 10.88}, "method": "Learned potentials made this structure. NEP89 quenched the two films, and PET-MAD relaxed them, and then, with every mass set to 25 u, melted the middle of the stack at 5000 K, held it at 3200 K for 4.5 ps, cooled it to 1400 K in 9 ps and then to 100 K, and relaxed it. r²SCAN at 500 eV (PAW, Γ point, dipole correction) then relaxed it for up to 12 steps, towards 0.12 eV/Å. Atoms tagged 0 stayed where the potentials put them, and those tagged 2 moved as one body. The undoped stacks' and crystalline oxides' values were calculated beforehand in the DFT code, with the same PAW files. A threshold shift is the vacuum step of a blank, which is the same stack with a layer of HfO₂, less this stack's. The blank's layer has as many cations as this one. What HSE06 adds to the blank is taken from a blank with eight. No cell was tested for whether bonds still join the silica to the hafnia.", "check_against_measurements": "At this dose the method failed its check. With La, Al and Y, mean shifts from the blank were 0.37 V off, where predicting no shift gives 0.29, though the three came out in the measured order. From the stack with no layer, which wasn't the check's zero, they were 0.20 V off. The measured values were interpolated or scaled from other doses, and the other elements and quantities are unchecked at this one. Measured with Sr alone, in other stacks: the most negative of five caps of unknown dose (Kirsch et al., Applied Physics Letters, 2008), whose shifts were 0.25 to 0.6 V in size (Sivasubramani et al., VLSI Symposium 2007).", "limits": "There is no silicon channel, gate metal or fixed charge, and the layer was put at the interface by hand. The potentials have no explicit long-range electrostatics. PET-MAD's energies favour large dipoles more than r²SCAN's do, so it probably exaggerates differences between layers. The slab's free faces can set its gap. The melt's height is fixed by an assumed volume for each oxide, which the added thickness mostly repeats.", "note": "This is one small glass. Its step scatters from glass to glass by 0.6 to 1.2 V, depending on the layer, so only the mean of many is a prediction. A state's shares are as the DFT code divides it among the atoms, and another division would give other shares.", "zero_of_the_shifts": "The blank only adds HfO₂ to HfO₂, which should shift nothing, yet its vacuum step lies 0.41 ± 0.05 V from that of the stack with no layer, for an unknown cause. So the zero of these shifts is unsure by about that much, and those from the blank were mostly more negative than the measured ones.", "threshold_shift_of_all_cells_V": {"mean": -1.608, "standard_error": 0.092, "cells": 128, "mean_from_the_stack_with_no_layer": -1.198}, "r2SCAN": {"vacuum_step_hafnia_less_silica_eV": -0.812, "slab_gap_eV": 4.067, "highest_filled_state_shares": {"Si": 0.04, "O": 0.95, "Hf": 0.0, "Sr": 0.01}, "lowest_empty_state_shares": {"Si": 0.02, "O": 0.51, "Hf": 0.34, "Sr": 0.13}, "threshold_shift_V": -0.617, "largest_force_left_eV_per_angstrom": 0.144, "dopants": {"Sr": {"effective_coordination_number": 5.28, "oxygen_bond_angstrom": 2.522, "share_of_its_oxygens_on_Si": 0.56, "share_of_its_oxygens_on_Hf": 0.56}}, "Si_O_Si_bridges": 38, "oxygens_on_one_Si": 20, "O_O_bonds": 0}, "structure_from_the_learned_potentials": {"cell_angstrom": [10.5, 10.5, 31.0], "elements": "Si Si O O O Si O Si Si O O Si O O Si O O O O O O Si O O Si Si Si Si O O O Si O O O O Si O Si O O O O O Si O O O Si O O Si O Si O O Si O O O Si O Si O O O O O Si O Si O O O O Hf O Hf O Hf O O Hf O Hf Hf O O Hf O O O Hf O Hf O Hf O O O Hf O Hf O Hf Hf O Hf O O O O O O O O O O O O Hf O O O O Hf Hf O O Hf O O O Hf Hf Hf O Hf O O Hf O O O O Sr O Sr O Sr O Sr O Sr Sr Sr O O Sr Sr Sr Sr O O O O O Sr", "tags": "011011000100011110110110101111011001110111111100100100111010000011000100212111112222122221121212211111221112212111212121221212121222212221112211111111111111111111111111", "positions_angstrom": [[5.265, 9.789, 6.548], [7.502, 5.778, 9.581], [0.386, 8.853, 12.174], [4.364, 3.748, 6.953], [8.528, 5.207, 10.686], [10.067, 7.729, 11.418], [2.082, 4.79, 7.603], [4.171, 7.804, 8.561], [0.012, 1.104, 7.275], [7.296, 3.128, 16.113], [4.382, 6.175, 8.28], [0.307, 8.926, 6.283], [2.952, 1.602, 7.758], [2.477, 3.829, 12.444], [6.624, 10.387, 13.107], [7.247, 1.354, 12.532], [8.002, 3.888, 13.2], [5.263, 8.869, 7.925], [10.405, 3.728, 11.609], [6.94, 9.217, 11.936], [6.665, 4.502, 9.073], [7.13, 7.61, 11.936], [1.764, 2.94, 9.493], [0.81, 10.486, 6.386], [5.337, 8.718, 16.646], [8.231, 9.89, 6.52], [2.424, 8.456, 16.637], [6.621, 6.66, 14.74], [5.69, 3.062, 13.931], [3.924, 7.987, 16.266], [0.596, 0.721, 8.773], [6.818, 2.926, 12.711], [0.231, 6.288, 13.898], [3.448, 6.298, 5.912], [4.139, 8.991, 5.622], [8.711, 7.37, 12.312], [1.048, 3.116, 12.625], [7.901, 2.182, 9.869], [2.056, 1.378, 9.091], [2.205, 7.642, 18.037], [9.387, 8.388, 10.069], [1.441, 7.814, 15.492], [6.689, 6.882, 10.527], [4.635, 3.257, 16.334], [10.097, 4.921, 10.587], [1.059, 1.525, 12.503], [1.498, 8.148, 5.492], [10.365, 4.466, 9.08], [1.792, 6.475, 14.394], [6.758, 9.815, 5.861], [2.825, 8.132, 7.703], [6.559, 2.99, 9.767], [8.307, 6.558, 8.372], [2.994, 7.885, 6.095], [3.926, 7.841, 10.146], [2.726, 0.539, 10.241], [5.932, 3.667, 15.483], [8.932, 0.849, 6.912], [7.641, 10.114, 14.342], [9.318, 9.075, 5.594], [3.603, 5.219, 7.173], [0.397, 2.699, 7.164], [4.455, 2.186, 7.559], [5.073, 0.924, 6.722], [6.003, 3.365, 11.345], [0.333, 6.341, 10.972], [5.297, 2.321, 8.958], [10.45, 8.149, 7.702], [1.056, 3.74, 8.273], [5.837, 5.347, 15.339], [9.045, 8.014, 8.531], [8.076, 9.159, 7.953], [2.078, 5.64, 25.448], [5.889, 8.223, 18.079], [9.074, 5.64, 25.445], [0.547, 0.462, 17.932], [10.279, 1.977, 16.906], [5.726, 8.616, 20.101], [3.842, 4.285, 19.723], [5.578, 3.141, 19.941], [9.067, 2.83, 25.504], [2.073, 0.389, 25.454], [0.325, 1.681, 25.082], [0.329, 0.428, 23.499], [1.117, 3.363, 16.11], [9.08, 9.518, 23.985], [9.079, 0.391, 25.456], [0.324, 3.154, 23.696], [3.826, 6.929, 25.08], [2.285, 1.563, 18.355], [7.532, 2.359, 20.322], [5.576, 8.079, 25.508], [7.418, 5.456, 21.003], [5.571, 0.389, 25.441], [3.764, 0.493, 21.429], [7.334, 0.422, 23.498], [2.077, 4.267, 23.977], [6.705, 4.679, 19.279], [5.14, 1.908, 18.498], [2.531, 2.024, 15.605], [9.351, 4.878, 14.335], [5.299, 1.739, 21.417], [9.071, 4.265, 23.979], [7.312, 5.676, 23.498], [0.44, 0.207, 21.246], [3.629, 5.477, 21.333], [0.641, 9.311, 19.677], [5.569, 4.269, 23.981], [2.078, 2.831, 25.505], [8.991, 4.639, 21.842], [2.076, 8.082, 25.506], [1.536, 4.34, 17.782], [2.115, 9.42, 21.805], [5.592, 4.619, 21.734], [7.33, 8.4, 23.696], [10.328, 1.298, 19.678], [5.571, 5.637, 25.459], [9.058, 10.032, 21.749], [3.814, 0.42, 23.493], [9.203, 6.032, 19.391], [5.577, 9.511, 23.977], [5.568, 2.83, 25.505], [2.156, 4.358, 21.952], [3.827, 8.396, 23.688], [9.644, 9.687, 17.122], [3.821, 1.68, 25.074], [3.792, 1.372, 17.117], [3.823, 3.144, 23.68], [3.916, 9.785, 19.778], [7.325, 6.929, 25.082], [0.329, 8.4, 23.686], [0.33, 5.677, 23.493], [7.318, 3.15, 23.686], [2.463, 8.315, 19.988], [0.329, 6.933, 25.076], [2.078, 9.517, 23.979], [3.83, 5.673, 23.496], [7.239, 0.701, 21.325], [2.059, 1.458, 21.343], [7.201, 7.424, 20.792], [7.322, 1.683, 25.076], [9.081, 8.079, 25.508], [0.379, 3.488, 14.109], [2.182, 5.281, 15.418], [1.898, 6.549, 20.595], [1.463, 3.306, 19.946], [6.263, 6.861, 13.128], [8.637, 3.635, 18.272], [7.089, 10.118, 19.684], [9.588, 0.917, 10.985], [8.208, 6.498, 14.916], [7.65, 0.709, 16.488], [6.282, 8.021, 15.528], [3.806, 5.37, 17.406], [3.544, 1.831, 13.369], [10.3, 6.693, 21.54], [9.798, 4.578, 16.202], [5.587, 9.725, 21.858], [2.926, 9.263, 11.756], [8.763, 8.529, 19.114], [3.861, 5.641, 11.522], [9.661, 8.67, 14.505], [5.032, 10.467, 13.227], [2.792, 6.962, 13.254], [5.177, 10.327, 16.546], [2.22, 10.022, 16.86], [4.276, 7.25, 20.444], [0.229, 6.286, 17.575]]}, "structure_after_r2SCAN": {"cell_angstrom": [10.5, 10.5, 31.0], "elements": "Si Si O O O Si O Si Si O O Si O O Si O O O O O O Si O O Si Si Si Si O O O Si O O O O Si O Si O O O O O Si O O O Si O O Si O Si O O Si O O O Si O Si O O O O O Si O Si O O O O Hf O Hf O Hf O O Hf O Hf Hf O O Hf O O O Hf O Hf O Hf O O O Hf O Hf O Hf Hf O Hf O O O O O O O O O O O O Hf O O O O Hf Hf O O Hf O O O Hf Hf Hf O Hf O O Hf O O O O Sr O Sr O Sr O Sr O Sr Sr Sr O O Sr Sr Sr Sr O O O O O Sr", "tags": "011011000100011110110110101111011001110111111100100100111010000011000100212111112222122221121212211111221112212111212121221212121222212221112211111111111111111111111111", "positions_angstrom": [[5.265, 9.789, 6.548], [7.479, 5.783, 9.556], [0.273, 8.92, 12.188], [4.364, 3.748, 6.953], [8.506, 5.249, 10.667], [9.995, 7.802, 11.388], [2.082, 4.79, 7.603], [4.171, 7.804, 8.561], [0.012, 1.104, 7.275], [7.237, 2.906, 16.014], [4.382, 6.175, 8.28], [0.307, 8.926, 6.283], [2.952, 1.602, 7.758], [2.513, 3.812, 12.194], [6.491, 10.265, 13.101], [7.079, 1.183, 12.394], [8.008, 3.639, 13.086], [5.263, 8.869, 7.925], [10.389, 4.007, 11.68], [6.79, 9.114, 11.915], [6.665, 4.502, 9.073], [7.056, 7.535, 11.888], [1.774, 2.944, 9.479], [0.81, 10.486, 6.386], [5.244, 8.417, 16.36], [8.231, 9.89, 6.52], [2.442, 8.343, 16.195], [6.676, 6.419, 14.62], [5.632, 2.9, 13.832], [3.887, 7.864, 15.641], [0.596, 0.721, 8.773], [6.765, 2.764, 12.639], [0.226, 6.149, 13.578], [3.448, 6.298, 5.912], [4.139, 8.991, 5.622], [8.646, 7.371, 12.24], [1.078, 3.117, 12.368], [7.913, 2.194, 9.829], [2.056, 1.378, 9.091], [2.339, 7.576, 17.621], [9.314, 8.496, 10.054], [1.355, 7.703, 15.163], [6.615, 6.86, 10.458], [4.575, 3.147, 16.231], [10.084, 5.055, 10.528], [0.955, 1.572, 12.036], [1.498, 8.148, 5.492], [10.365, 4.466, 9.08], [1.757, 6.371, 14.112], [6.758, 9.815, 5.861], [2.825, 8.132, 7.703], [6.565, 2.984, 9.741], [8.307, 6.558, 8.372], [2.994, 7.885, 6.095], [3.939, 7.834, 10.135], [2.804, 0.562, 10.226], [5.892, 3.477, 15.384], [8.932, 0.849, 6.912], [7.513, 10.046, 14.324], [9.318, 9.075, 5.594], [3.603, 5.219, 7.173], [0.397, 2.699, 7.164], [4.455, 2.186, 7.559], [5.073, 0.924, 6.722], [5.957, 3.302, 11.299], [0.29, 6.504, 10.776], [5.297, 2.321, 8.958], [10.45, 8.149, 7.702], [1.056, 3.74, 8.273], [5.849, 5.157, 15.231], [9.045, 8.014, 8.531], [8.076, 9.159, 7.953], [2.047, 5.319, 25.118], [5.432, 7.709, 17.807], [9.043, 5.319, 25.115], [0.576, 0.22, 17.62], [10.421, 1.789, 16.651], [5.696, 8.269, 19.773], [3.914, 3.933, 19.424], [5.647, 2.792, 19.549], [9.036, 2.51, 25.174], [2.042, 0.069, 25.124], [0.294, 1.361, 24.752], [0.298, 0.107, 23.169], [1.233, 3.149, 15.825], [9.05, 9.198, 23.655], [9.048, 0.07, 25.126], [0.293, 2.834, 23.366], [3.795, 6.609, 24.751], [2.39, 1.264, 18.07], [7.562, 1.939, 19.904], [5.544, 7.759, 25.178], [7.35, 5.163, 20.828], [5.54, 0.069, 25.111], [3.769, 0.178, 21.11], [7.303, 0.102, 23.168], [2.046, 3.947, 23.647], [6.76, 4.404, 19.069], [5.313, 1.573, 18.081], [2.649, 1.852, 15.212], [9.446, 4.67, 14.049], [5.291, 1.43, 21.03], [9.04, 3.944, 23.649], [7.281, 5.355, 23.169], [0.457, -0.093, 20.932], [3.649, 5.16, 20.981], [0.699, 9.036, 19.356], [5.538, 3.949, 23.651], [2.047, 2.511, 25.175], [8.96, 4.276, 21.5], [2.045, 7.761, 25.177], [1.67, 4.103, 17.493], [2.11, 9.086, 21.48], [5.573, 4.29, 21.462], [7.299, 8.079, 23.366], [10.386, 1.019, 19.382], [5.54, 5.317, 25.129], [9.036, 9.744, 21.378], [3.783, 0.1, 23.163], [9.355, 5.785, 18.983], [5.546, 9.19, 23.648], [5.538, 2.509, 25.175], [2.039, 4.208, 21.589], [3.796, 8.076, 23.358], [9.631, 9.463, 16.917], [3.79, 1.36, 24.745], [3.811, 1.141, 16.758], [3.792, 2.823, 23.35], [3.921, 9.496, 19.448], [7.294, 6.608, 24.753], [0.298, 8.079, 23.356], [0.299, 5.356, 23.164], [7.288, 2.829, 23.356], [2.502, 8.038, 19.642], [0.298, 6.613, 24.747], [2.047, 9.197, 23.649], [3.799, 5.352, 23.167], [7.231, 0.331, 20.958], [2.071, 1.152, 21.062], [7.188, 7.103, 20.429], [7.29, 1.363, 24.747], [9.05, 7.759, 25.178], [0.493, 3.285, 13.901], [2.172, 5.217, 15.169], [2.055, 6.125, 19.829], [1.555, 2.977, 19.574], [6.233, 6.677, 13.033], [8.718, 3.536, 17.957], [7.054, 9.738, 19.278], [9.439, 0.738, 10.936], [8.256, 6.228, 14.716], [7.426, 0.51, 16.685], [6.423, 7.785, 15.444], [3.835, 5.269, 17.206], [3.589, 1.735, 12.766], [10.574, 6.011, 21.043], [9.898, 4.379, 15.913], [5.596, 9.421, 21.516], [2.832, 9.136, 11.751], [8.873, 8.21, 18.93], [4.002, 5.599, 11.411], [9.492, 8.581, 14.512], [4.899, 10.308, 13.227], [2.761, 6.879, 12.983], [5.16, 10.018, 16.383], [2.195, 9.901, 16.397], [4.249, 7.043, 20.461], [0.424, 6.076, 17.241]]}, "run_times": ["melt and quench of 2 cells with the learned potential PET-MAD, 64 runs (168 atoms): 3,206 to 5,577 s each on 4 vCPUs (AMD EPYC, Intel Xeon).", "r²SCAN relaxation, 128 runs (168 atoms): 98 to 1,326 s each on 16 vCPUs (AMD EPYC, Intel Xeon).", "HSE06 single point, 4 runs (168 atoms): 426 to 1,154 s each on 16 vCPUs (AMD EPYC, Intel Xeon)."]}